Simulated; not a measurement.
{"formula": "Mg4Pd2Ag3", "space_group": "P-3m1", "property": "plasma frequency and Fermi velocity", "method": {"name": "r²SCAN", "program": "The DFT code and BoltzTraP2 26.3.1", "known_error": "In our tests on 28 metals, its plasma frequencies missed the measured ones by 13% in the median and were mostly too high, most of all in the magnets Fe and FeSn, at 1.7 and 2.6 times the measured."}, "notes": ["BoltzTraP2 interpolated the bands from 1106 irreducible k-points. The sums over the Fermi surface are at 300 K, without spin–orbit coupling. The plasma frequency is Drude's, unscreened. All electrons are taken to have one mean free path λ, which isn't calculated. Correlations that make electrons heavier are left out."], "values": {"plasma_frequency_eV": 7.53, "rms_fermi_velocity_1e5_m_per_s": 10.6, "resistivity_times_mean_free_path_1e-16_ohm_m2": 9.46, "lowest_plasma_frequency_eV": 7.39, "highest_plasma_frequency_eV": 7.59, "resistivity_times_mean_free_path_along_best_axis_1e-16_ohm_m2": 9.33, "resistivity_times_mean_free_path_along_worst_axis_1e-16_ohm_m2": 9.72}, "structure": {"cell": {"a": 4.529, "c": 8.568}, "sites": [["Mg", "2c", 0, 0, 0.3229], ["Mg", "2d", "1/3", "2/3", 0.1103], ["Pd", "2d", "1/3", "2/3", 0.7829], ["Ag", "1a", 0, 0, 0], ["Ag", "2d", "1/3", "2/3", 0.4435]], "relaxed_in": "r²SCAN", "starting_structure": "a calculated one from the Alexandria database"}, "ground_state": {"method": "r²SCAN", "program": "dft", "energy_above_hull_meV_per_atom": 38, "magnetic_order": "none"}, "notes_on_the_results": {"notes": ["The plasma frequency is 7.59 eV in the ab plane and 7.39 along c, with a root mean square of 7.53. On their own k-mesh, these sums have 0.33 states per eV and atom at the Fermi level.", "The resistivity times λ is 9.33 × 10⁻¹⁶ Ω m² in the ab plane and 9.72 along c, with a harmonic mean of 9.46."]}, "run_times": {"this_property": ["r²SCAN single point with band energies (9 atoms, 375 k-points, bands at 69 k-points): 15 s on 4 vCPUs (AMD EPYC).", "r²SCAN single point with band energies, 6 runs (9 atoms, 375 k-points): from 9 s (bands at 192 k-points) to 20 s (bands at 1,106 k-points) on 16 vCPUs (AMD EPYC), summing to 83 s.", "BoltzTraP2, band interpolation and Boltzmann transport, 4 runs (9 atoms, 6 bands): from 19 s (192 irreducible k-points) to 24 s (1,106 irreducible k-points) on 4 vCPUs (AMD EPYC), summing to 83 s.", "Together these used 29 vCPU-minutes."]}}